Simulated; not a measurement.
{"formula": "SrLa2Ta2N6", "space_group": "I4/mmm", "property": "band gap", "method": {"name": "HSE06, without phonons or spin–orbit coupling, but for the values that name the coupling", "program": "dft"}, "notes": ["The change that spin–orbit coupling makes to the gap is from HSE06 made self-consistent with it.", "Coordinates of k are in the reciprocal axes of the conventional cell."], "values": {"band_gap_eV": 0.84, "gap_type": "indirect", "valence_top_at": "zone-boundary point k = (0.5, 0.5, 0)", "conduction_bottom_at": "Γ", "least_direct_gap_eV": 0.87, "least_direct_gap_at": "zone-boundary point k = (0.5, 0.5, 0)", "band_gap_with_spin_orbit_eV": 0.84, "gap_type_with_spin_orbit": "indirect, but nearly direct", "least_direct_gap_with_spin_orbit_eV": 0.86}, "structure": {"cell": {"a": 4.079, "c": 20.369}, "sites": [["Sr", "2a", 0, 0, 0], ["La", "4e", 0, 0, 0.1794], ["Ta", "4e", 0, 0, 0.3957], ["N", "4e", 0, 0, 0.3021], ["N", "8g", 0, 0.5, 0.0895]], "relaxed_in": "r²SCAN", "starting_structure": "a calculated one, made by putting other elements into a structure from the Materials Project or the Crystallography Open Database and relaxing it with the learned potential PET-OMat"}, "ground_state": {"method": "r²SCAN", "program": "dft", "energy_above_hull_meV_per_atom": 0, "band_gap_eV": 0.35, "band_gap_with_spin_orbit_eV": 0.35, "magnetic_order": "none"}, "notes_on_the_results": {"on_the_method": {"known_error": "In our tests on 27 semiconductors to which it gave under 1 eV, HSE06 missed the measured gap by 0.2 eV on average."}}, "run_times": {"this_property": ["HSE06 single point with band energies, 2 runs (11 atoms): 9 s (25 k-points, bands at 1 k-point) and 18 s (147 k-points, bands at 3 k-points) on 16 vCPUs (AMD EPYC).", "HSE06 single point (11 atoms, 147 k-points): 32 s on 16 vCPUs (AMD EPYC).", "HSE06+SOC single point with band energies (11 atoms, 25 k-points, bands at 1 k-point): 98 s on 16 vCPUs (Intel Xeon).", "Together these used 42 vCPU-minutes."]}}